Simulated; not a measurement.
{"material": "Cu(001) on Y₂SiO₅(−111) (X2 oxyorthosilicate structure)", "family": "metal films on oxides and halides", "design": {"metal": "Cu(001)", "substrate": "Y2SiO5(-111)"}, "interface": "Cu(001) on Y₂SiO₅(−111) (X2 oxyorthosilicate structure)", "metal_structure": "fcc", "model": "A clean film on a clean face, at 0 K. It is strained to a common cell with at least six of its atoms to a layer, and never to a smaller one or a multiple of that, even where the two lattices match, so it usually meets the face at many different sites. The work of adhesion is the work to part them, or twice the metal's surface energy if that is less. The contact angle follows from it by the Young–Dupré equation.", "method": "r²SCAN+rVV10 with PAW at 450 eV, in the DFT code. The learned potential PET-MAD searched for the face's reconstruction and the film's placing, and DFT relaxed the lowest that it found, with the ceramic's lower half held and the film's outer layers rigid. There is no dipole correction. Each material's crystal and surface energy, and an insulator's band edges, were calculated once beforehand, and aren't among this design's timed runs.", "check_against_measurements": {"summary": "The work of adhesion was compared with published wetting, mostly read at second hand (Harding 1970, Ogino 1973, Li 1992, Gladkikh 2015, and others). Nearly all is of liquid drops, whose works were divided by 0.78, the median ratio of the liquids' measured tensions to the calculated surface energies. On 46 pairs, changes were 0.73 J/m² off, against 0.84 for predicting none, but changes of substrate alone were no better than predicting none, and Fe, Co and Ni on silica came out about 1 J/m² too low. So the least change is supported only for a change of metal. A single contact angle, fitted to all pairs, does better, at 0.60. Pairs that reacted in the laboratory were left out, though some are allowed here, such as Ti on MgO. The angle was not scored, and the height and the barrier are unchecked. Three pairs that were found later, on Y₂O₃ and BaTiO₃, were missed by 0.4 to 0.6 J/m², and leave those figures nearly as they are. Only 16 of the listed crystals were compared, so the rest are unchecked, as are films of Sb, Bi and compounds.", "properties": {"work of adhesion": {"bar": "missed, with an error in a change of 0.73 J/m² where at most 0.45 was allowed, and 73% of signs right where 80% were needed", "least_change_taken_as_resolved": "0.8 J/m²"}}, "failed": {"a work of adhesion's change between two substrates": "an error in a change of 0.68 J/m², against a bar of 0.45 and 0.60 for predicting no change"}}, "work_of_adhesion_J_per_m2": 1.06, "work_to_part_J_per_m2": 1.06, "work_to_part_before_sides_relax_J_per_m2": 1.4, "work_to_part_by_PET_MAD_J_per_m2": 0.83, "given_back_as_sides_relax_J_per_m2": {"film": 0.11, "ceramic": 0.23}, "contact_angle_degrees": 119, "metal_surface_energy_J_per_m2": 2.02, "ceramic_surface_energy_mean_of_both_faces_J_per_m2": 1.4, "first_layer_above_highest_ceramic_atom_angstrom": 1.99, "first_layer_to_nearest_ceramic_atom": {"Cu–O": {"least_angstrom": 1.96, "mean_angstrom": 2.85, "film_atoms": 12, "film_atoms_near_the_least": 4, "near_means_within_angstrom": 0.35}, "Cu–Y": {"least_angstrom": 2.74, "mean_angstrom": 3.4, "film_atoms": 12, "film_atoms_near_the_least": 3, "near_means_within_angstrom": 0.35}, "Cu–Si": {"least_angstrom": 2.94, "mean_angstrom": 4.21, "film_atoms": 12, "film_atoms_near_the_least": 3, "near_means_within_angstrom": 0.35}}, "in_the_top_angstrom_of_a_cell_of_the_bare_face": "4 O and 2 Y", "area_angstrom2": 75.7, "film_principal_strains": [0.0515, -0.0533], "angle_as_laid_between_film_shortest_in_plane_bond_and_face_shortest_repeat_degrees": 0.0, "k_mesh": [3, 3, 1], "electron_barrier_with_HSE06_edges_eV": 2.67, "ceramic_HSE06_gap_on_its_mesh_eV": 6.59, "barrier_range_over_the_middle_atoms_eV": 0.61, "barrier_definition": "The bulk's HSE06 conduction edge, lined up on the electrostatic potential at the slab's middle atoms, less the slab's r²SCAN+rVV10 Fermi level. The range is the span of those atoms' line-ups. That span is between single sites of a thin, relaxed slab, and isn't the mean's error. In 173 test designs the innermost atoms alone moved the mean by at most about 0.25 eV.", "bulk_HSE06_and_r2SCAN_edges_seconds_on_16_CPUs": 223, "crystals": ["Y₂SiO₅ is indexed in C2/c, with a = 14.403 Å, b = 6.693 Å, c = 10.373 Å, β = 122.2°, as DFT relaxed it. It started from the Crystallography Open Database's entry 1542007, which PET-MAD relaxed first."], "structure_relaxed_by_PET_MAD": {"cell_angstrom": [[0.085, 7.94, 0.0], [-9.538, 0.0, 0.0], [0.0, 0.0, 28.992]], "elements": ["O", "O", "Y", "O", "O", "Y", "O", "Si", "O", "Y", "Y", "O", "O", "O", "Si", "O", "O", "Si", "O", "O", "O", "Y", "Y", "O", "Si", "O", "Y", "O", "O", "Y", "O", "O", "O", "O", "Y", "O", "O", "Y", "O", "Si", "O", "Y", "Y", "O", "O", "O", "Si", "O", "O", "Si", "O", "O", "O", "Y", "Y", "O", "Si", "O", "Y", "O", "O", "Y", "O", "O", "Cu", "Cu", "Cu", "Cu", "Cu", "Cu", "Cu", "Cu", "Cu", "Cu", "Cu", "Cu", "Cu", "Cu", "Cu", "Cu", "Cu", "Cu", "Cu", "Cu", "Cu", "Cu", "Cu", "Cu", "Cu", "Cu", "Cu", "Cu", "Cu", "Cu", "Cu", "Cu", "Cu", "Cu", "Cu", "Cu", "Cu", "Cu", "Cu", "Cu", "Cu", "Cu", "Cu", "Cu", "Cu", "Cu", "Cu", "Cu"], "positions_angstrom": [[-7.999, 5.93, 5.5], [-3.49, 0.671, 5.676], [-0.515, 5.414, 5.823], [-5.55, 6.91, 6.27], [-6.074, 1.439, 6.547], [-7.879, 0.114, 6.346], [-2.186, 4.026, 6.318], [-4.835, 0.364, 6.511], [-0.557, 7.296, 6.732], [-6.557, 5.156, 7.059], [-1.949, 1.122, 7.151], [-9.173, 1.95, 7.126], [-9.205, 4.611, 7.642], [-4.619, 4.204, 7.642], [-2.986, 4.218, 7.715], [-4.214, 0.438, 8.06], [-7.638, 6.921, 8.176], [-8.74, 3.122, 8.179], [-7.147, 3.366, 8.405], [-2.71, 2.829, 8.592], [-2.463, 5.534, 8.537], [-0.366, 6.321, 9.042], [-5.153, 2.339, 9.008], [-1.608, 0.215, 9.237], [-7.025, 7.272, 9.664], [-9.395, 2.911, 9.652], [-3.55, 7.168, 9.814], [-5.685, 6.387, 9.869], [-6.86, 0.904, 9.85], [-1.734, 2.018, 10.497], [-8.217, 6.623, 10.564], [-3.86, 1.212, 10.728], [-5.652, 3.338, 10.985], [-1.21, 5.743, 11.145], [-7.76, 2.492, 11.144], [-2.712, 3.587, 11.829], [-3.711, 6.102, 11.902], [-5.843, 5.299, 11.929], [-0.136, 1.593, 12.042], [-2.408, 5.137, 12.076], [-7.841, 4.271, 12.481], [-4.397, 2.178, 12.618], [-9.055, 6.074, 12.668], [-6.953, 6.935, 13.172], [-6.762, 1.707, 13.033], [-2.395, 1.269, 13.446], [-0.774, 1.377, 13.518], [-1.864, 5.402, 13.608], [-5.148, 4.117, 13.778], [-6.491, 0.332, 13.928], [-4.868, 0.363, 14.005], [-0.29, 7.802, 14.004], [-0.234, 2.525, 14.54], [-7.59, 3.315, 14.547], [-2.885, 7.254, 14.582], [-8.806, 5.174, 14.903], [-4.716, 4.372, 15.363], [-7.3, 0.634, 15.299], [-1.321, 4.273, 15.515], [-3.417, 3.461, 15.75], [-4.32, 5.916, 15.687], [-8.826, 7.116, 15.85], [-6.084, 3.856, 16.108], [-1.461, 6.466, 16.122], [-8.564, 8.754, 18.283], [-6.187, 8.66, 18.072], [-3.785, 8.677, 18.146], [-10.936, 8.853, 18.132], [-8.572, 6.057, 18.4], [-6.252, 6.089, 18.146], [-3.879, 6.139, 17.824], [-10.954, 6.119, 18.05], [-8.51, 11.406, 18.142], [-6.103, 11.315, 18.003], [-3.606, 11.186, 17.87], [-10.829, 11.384, 18.285], [-9.708, 10.059, 19.972], [-7.29, 10.087, 19.884], [-4.945, 10.078, 19.821], [-2.594, 10.069, 19.91], [-9.795, 7.431, 19.944], [-7.339, 7.436, 19.952], [-4.966, 7.333, 19.85], [-2.615, 7.366, 19.85], [-9.8, 4.771, 19.969], [-7.342, 4.683, 19.927], [-4.972, 4.702, 19.781], [-2.657, 4.826, 19.814], [-8.541, 8.729, 21.712], [-6.156, 8.729, 21.712], [-3.772, 8.729, 21.712], [-10.925, 8.729, 21.712], [-8.569, 6.082, 21.712], [-6.185, 6.082, 21.712], [-3.8, 6.082, 21.712], [-10.953, 6.082, 21.712], [-8.512, 11.376, 21.712], [-6.128, 11.376, 21.712], [-3.744, 11.376, 21.712], [-10.897, 11.376, 21.712], [-9.719, 10.052, 23.492], [-7.334, 10.052, 23.492], [-4.95, 10.052, 23.492], [-2.566, 10.052, 23.492], [-9.747, 7.406, 23.492], [-7.363, 7.406, 23.492], [-4.978, 7.406, 23.492], [-2.594, 7.406, 23.492], [-9.775, 4.759, 23.492], [-7.391, 4.759, 23.492], [-5.007, 4.759, 23.492], [-2.622, 4.759, 23.492]]}, "structure_relaxed_by_DFT": {"cell_angstrom": [[0.085, 7.94, 0.0], [-9.538, 0.0, 0.0], [0.0, 0.0, 28.992]], "elements": ["O", "O", "Y", "O", "O", "Y", "O", "Si", "O", "Y", "Y", "O", "O", "O", "Si", "O", "O", "Si", "O", "O", "O", "Y", "Y", "O", "Si", "O", "Y", "O", "O", "Y", "O", "O", "O", "O", "Y", "O", "O", "Y", "O", "Si", "O", "Y", "Y", "O", "O", "O", "Si", "O", "O", "Si", "O", "O", "O", "Y", "Y", "O", "Si", "O", "Y", "O", "O", "Y", "O", "O", "Cu", "Cu", "Cu", "Cu", "Cu", "Cu", "Cu", "Cu", "Cu", "Cu", "Cu", "Cu", "Cu", "Cu", "Cu", "Cu", "Cu", "Cu", "Cu", "Cu", "Cu", "Cu", "Cu", "Cu", "Cu", "Cu", "Cu", "Cu", "Cu", "Cu", "Cu", "Cu", "Cu", "Cu", "Cu", "Cu", "Cu", "Cu", "Cu", "Cu", "Cu", "Cu", "Cu", "Cu", "Cu", "Cu", "Cu", "Cu"], "positions_angstrom": [[-7.999, 5.93, 5.5], [-3.49, 0.671, 5.676], [-0.515, 5.414, 5.823], [-5.55, 6.91, 6.27], [-6.074, 1.439, 6.547], [-7.879, 0.114, 6.346], [-2.186, 4.026, 6.318], [-4.835, 0.364, 6.511], [-0.557, 7.296, 6.732], [-6.557, 5.156, 7.059], [-1.949, 1.122, 7.151], [-9.173, 1.95, 7.126], [-9.205, 4.611, 7.642], [-4.619, 4.204, 7.642], [-2.986, 4.218, 7.715], [-4.214, 0.438, 8.06], [-7.638, 6.921, 8.176], [-8.74, 3.122, 8.179], [-7.147, 3.366, 8.405], [-2.71, 2.829, 8.592], [-2.463, 5.534, 8.537], [-0.366, 6.321, 9.042], [-5.153, 2.339, 9.008], [-1.608, 0.215, 9.237], [-7.025, 7.272, 9.664], [-9.395, 2.911, 9.652], [-3.55, 7.168, 9.814], [-5.685, 6.387, 9.869], [-6.86, 0.904, 9.85], [-1.734, 2.018, 10.497], [-8.217, 6.623, 10.564], [-3.86, 1.212, 10.728], [-5.64, 3.342, 10.961], [-1.199, 5.744, 11.122], [-7.75, 2.501, 11.149], [-2.702, 3.593, 11.807], [-3.711, 6.091, 11.859], [-5.842, 5.296, 11.927], [-0.121, 1.575, 12.01], [-2.401, 5.146, 12.058], [-7.827, 4.271, 12.466], [-4.381, 2.185, 12.621], [-9.053, 6.07, 12.672], [-6.949, 6.935, 13.169], [-6.737, 1.709, 13.005], [-2.381, 1.272, 13.407], [-0.758, 1.373, 13.49], [-1.856, 5.423, 13.58], [-5.131, 4.123, 13.749], [-6.479, 0.339, 13.911], [-4.854, 0.359, 13.982], [-0.279, 7.805, 13.993], [-0.22, 2.536, 14.491], [-7.578, 3.304, 14.551], [-2.861, 7.273, 14.601], [-8.789, 5.17, 14.859], [-4.694, 4.375, 15.332], [-7.294, 0.669, 15.273], [-1.315, 4.273, 15.488], [-3.407, 3.449, 15.708], [-4.281, 5.914, 15.655], [-8.788, 7.107, 15.833], [-6.068, 3.878, 16.072], [-1.425, 6.446, 16.094], [-8.561, 8.804, 18.218], [-6.179, 8.667, 18.042], [-3.783, 8.696, 18.123], [-10.933, 8.81, 18.119], [-8.567, 6.038, 18.35], [-6.248, 6.103, 18.122], [-3.871, 6.157, 17.827], [-10.949, 6.101, 18.02], [-8.509, 11.405, 18.138], [-6.107, 11.315, 17.965], [-3.606, 11.198, 17.855], [-10.818, 11.344, 18.234], [-9.705, 10.05, 19.94], [-7.289, 10.084, 19.846], [-4.945, 10.086, 19.786], [-2.585, 10.063, 19.873], [-9.783, 7.432, 19.886], [-7.351, 7.443, 19.895], [-4.968, 7.352, 19.818], [-2.609, 7.36, 19.812], [-9.8, 4.767, 19.924], [-7.34, 4.694, 19.895], [-4.971, 4.714, 19.739], [-2.651, 4.8, 19.76], [-8.537, 8.728, 21.653], [-6.153, 8.728, 21.653], [-3.768, 8.728, 21.653], [-10.922, 8.728, 21.653], [-8.566, 6.081, 21.653], [-6.181, 6.081, 21.653], [-3.797, 6.081, 21.653], [-10.95, 6.081, 21.653], [-8.509, 11.375, 21.653], [-6.125, 11.375, 21.653], [-3.74, 11.375, 21.653], [-10.893, 11.375, 21.653], [-9.715, 10.051, 23.433], [-7.331, 10.051, 23.433], [-4.947, 10.051, 23.433], [-2.562, 10.051, 23.433], [-9.744, 7.405, 23.433], [-7.359, 7.405, 23.433], [-4.975, 7.405, 23.433], [-2.59, 7.405, 23.433], [-9.772, 4.758, 23.433], [-7.388, 4.758, 23.433], [-5.003, 4.758, 23.433], [-2.619, 4.758, 23.433]]}, "run_times": ["search of a film's placings with PET-MAD (112 atoms): 98 s on 16 vCPUs (Intel Xeon).", "r²SCAN+rVV10 relaxation of a slab, 5 runs (48 to 112 atoms): 35 to 920 s each on 16 vCPUs (AMD EPYC, Intel Xeon).", "r²SCAN+rVV10 levels of a slab (112 atoms): 109 s on 16 vCPUs (AMD EPYC)."]}